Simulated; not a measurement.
{"formula": "Te", "space_group": "R-3", "property": "point defect", "of": {"defect": "N on Te's site"}, "method": {"name": "r²SCAN+rVV10 supercell at one k-point, searched from several starting structures in PBEsol, corrected for its size, and set against HSE06's band edges", "program": "VASP 6.6.1, with our DFT code for the band edges and the permittivity, and pydefect 0.10.1 for the correction", "known_error": "Twenty-four acceptors' levels were 0.26 eV from measured ones on average, and mostly too deep; formation energies were 0.5 eV off for Schottky and Frenkel pairs, nearly all in halides, and a like calculation of neutral oxygen vacancies was 0.8 eV off."}, "notes": ["Charges from +1 to −1 were calculated, in a supercell of 48 atoms whose images lie 12.2 Å apart. There, at one mean-value k-point, away from Γ, VASP relaxed ten defect structures with PBEsol, and then, with r²SCAN+rVV10, the best at each charge that the defect held. A relaxation stops, often at its first step in the second functional, once it is predicted to gain under 4 meV more in the first or 8 meV in the second, and that gain is counted. One that runs out of steps may have up to 50 meV left. The size correction (after Kumagai and Oba) uses a static permittivity of 20 to 68 by axis.", "N₂ is taken as no richer than at 1000 K and 1 bar, and all else is at 0 K.", "Only the nearest neighbours are listed, so longer bonds may be left out.", "The remaining notes are on the crystal's structure and ground state.", "Without spin–orbit coupling, a narrow gap in r²SCAN+rVV10 of a compound of Sb, Te, Hg or Tl can be too wide as well as too narrow."], "values": {"host_band_gap_eV": 0.89, "stable_charges": [0, -1], "transition_levels": [{"charges": "0/-1", "above_valence_band_eV": 0.0, "below_conduction_band_eV": 0.89, "kind": "shallow acceptor"}], "formation_energy_with_fermi_level_at_valence_band_top_eV": {"+1": 3.89, "0": 3.8, "-1": 3.8}, "formation_energy_with_fermi_level_in_mid_gap_eV": 3.36, "growth_for_these_energies": {"favours_the_defect": "most", "chemical_potentials_from_elements_at_0_K_eV": {"N": -1.03, "Te": 0.0}, "in_equilibrium_with": ["the phases into which the crystal would decompose, in its place", "N₂ gas at 1000 K and 1 bar", "elemental Te"]}}, "structure": {"cell": {"a": 12.228, "c": 4.813}, "sites": [["Te", "18f", 0.0377, 0.2191, 0.1476]], "relaxed_in": "r²SCAN+rVV10", "starting_structure": "a calculated one from the Alexandria database"}, "ground_state": {"method": "r²SCAN+rVV10", "program": "our DFT code", "energy_above_hull_meV_per_atom": 27, "magnetic_order": "none"}, "notes_on_the_results": {"notes": ["Aligned by the mean electrostatic potential, HSE06's valence-band top lies 0.19 eV below r²SCAN+rVV10's, and its conduction-band bottom 0.13 eV above r²SCAN+rVV10's, whose gap is 0.58 eV with the supercell's settings. These values leave out spin–orbit coupling, which narrows the ground state's gap by 0.02 eV. Unless it is said below, a deep level stays put while those edges move, so its depth changes by that edge's shift.", "The level (0/−1) is shallow: no deeper state of its hole was found by a search that began in PBEsol, and a hydrogen-like model with a calculated band mass of 0.22 free-electron masses binds it by under 0.01 eV. No positive state was found to be stable in the gap (though the crossing (+1/−1) lies only 0.04 eV inside the valence band).", "At a charge of −1, it has 4 Te at 1.98 to 3.66 Å, where Te had 5 Te at 2.86 to 3.48 Å (of which 1 Te is now 3.88 Å away), and lies 1.2 Å off the site, and one Te atom has moved 0.9 Å towards the defect's site.", "At a charge of +1 it or the atoms near it can rearrange, but the best such structure that was found misses being stable by 0.09 eV where it comes nearest: it has 3 Te at 2.07 to 2.14 Å, where Te had 5 Te at 2.86 to 3.48 Å (of which 2 Te are now 3.73 to 4.43 Å away), and lies 1.0 Å off the site, and one Te atom has moved 1.5 Å towards the defect's site.", "These energies put the crystal 24 meV per atom above its competing phases of other formulas, which is within the functional's error, so it is taken as level with them, which narrows the chemical potentials' range or fixes them.", "The remaining notes are on the crystal's structure and ground state.", "The crystal lies 27 meV per atom above another structure of this formula, a measured one (COD 9008580) in space group P3_221, whose strongest bonds, judged by their lengths, form chains."]}, "run_times": {"this_property": ["Our DFT code, r²SCAN single point, 2 runs (6 atoms): 6 s (54 k-points) and 9 s (200 k-points) on 4 vCPUs (AMD EPYC).", "Our DFT code, r²SCAN single point with band energies, 6 runs (6 atoms, 112 k-points): from 7 s (bands at 23 k-points) to 18 s (bands at 135 k-points) on 4 vCPUs (AMD EPYC), summing to 63 s.", "Our DFT code, HSE06 single point with band energies (6 atoms, 112 k-points, bands at 12 k-points): 2.9 min on 16 vCPUs (AMD EPYC).", "Our DFT code, r²SCAN single point with band energies (6 atoms, 112 k-points, bands at 4 k-points): 7 s on 4 vCPUs (AMD EPYC).", "Our DFT code, r²SCAN DFPT Γ-point phonons, permittivity and Born charges with their ground state (6 atoms, 200 k-points, 2,048-point k-mesh for the density and further k-points of its own for the field's response): 2.1 min on 16 vCPUs (AMD EPYC).", "pydefect, finite-size charge corrections, 8 runs: 2 to 3 s each on 4 vCPUs (Intel Xeon), summing to 17 s.", "Its runs, timed or not, include those on the perfect crystal, and any on an element, but not those behind its hull of competing phases."]}}